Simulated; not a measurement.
{"formula": "Sn4TeSeS2", "space_group": "P2/m", "property": "band gap", "method": {"name": "HSE06, without phonons or spin–orbit coupling, but for the values that name the coupling", "program": "dft", "known_error": "In our tests HSE06 closed several narrow gaps, of up to 0.3 eV, and an optical one of 0.75 eV. A zero can also be false where the real crystal has a lower symmetry."}, "notes": ["The calculation keeps the crystal's symmetry, so it could miss a gap that needs orbitals or charges to order, or atoms to pair."], "structure": {"cell": {"a": 7.295, "b": 4.231, "c": 7.322, "beta": 109.61}, "sites": [["Sn", "2m", 0.2652, 0, 0.7481], ["Sn", "2n", 0.2713, 0.5, 0.264], ["Te", "1a", 0, 0, 0], ["Se", "1f", 0, 0.5, 0.5], ["S", "1e", 0.5, 0.5, 0], ["S", "1g", 0.5, 0, 0.5]], "relaxed_in": "r²SCAN+rVV10", "starting_structure": "a calculated one from the Alexandria database"}, "values": {"band_gap_eV": 0.0, "band_gap_with_spin_orbit_eV": 0.0}, "ground_state": {"method": "r²SCAN+rVV10", "program": "dft", "energy_above_hull_meV_per_atom": 79, "band_gap_eV": 0.0, "band_gap_with_spin_orbit_eV": 0.0, "magnetic_order": "none"}, "notes_on_the_results": {"notes": ["The valence and conduction bands overlap, by at least 0.29 eV.", "When HSE06 is made self-consistent with spin–orbit coupling, any gap is still under 0.05 eV."]}, "run_times": {"this_property": ["HSE06 single point with band energies (8 atoms, 80 k-points, bands at 5 k-points): 2.3 min on 16 vCPUs (AMD EPYC).", "HSE06+SOC single point with band energies (8 atoms, 80 k-points, bands at 4 k-points): 8.4 min on 32 vCPUs (AMD EPYC).", "Together these used 5.1 vCPU-hours."]}}